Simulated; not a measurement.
{"formula": "Mg4MnTe4Se", "space_group": "I-4", "property": "surface energy and band edges", "of": {"face": "(1 1 0)", "terminations": ["half a plane of Te, with Mn at 0.72 Å beneath it as cut", "half a plane of Te, with Mg at 0.79 Å beneath it as cut"]}, "method": {"name": "r²SCAN+rVV10 on a slab, with HSE06 for the band edges that are marked so", "program": "dft", "known_error": "Magnets with a gap are untested, and on ten faces of other crystals ionisation energies were on average 0.8 eV too low in r²SCAN and 0.4 eV off in HSE06, and up to 1.7 and 1.1 too low."}, "notes": ["The slab was started in the crystal's magnetic order, and no other was tried at the face.", "The band edges are the crystal's own, and leave out the face's states in the gap, which either side may hold.", "The moments are sizes, for each element's outermost atoms, however deep those lie. Each is within a sphere whose radius is about 0.4 of its atom's shortest bond, so a change in that bond at the face changes the value by that alone.", "The cut leaves half of one plane on each side, and a face that ends in a whole plane can have very different values.", "The cut breaks 5.6 Mg–Te (2.78 to 2.79 Å) and 3.4 Mn–Te (2.73 Å) bonds per nm², for the two new faces together.", "The slab's two sides differ, so its energy and stress are their means, and any pair of numbers is in the order of the terminations.", "The slab's atoms weren't shaken in DFT, so any distortion that orders the orbitals at the face may have been missed. In our tests with a U on six faces whose ions have a choice of orbitals, shaking lowered two surface energies, by 12 and 23%.", "The slab is bare and stoichiometric. A learned potential (PET-OMat) chose its cut and starting positions, from which r²SCAN+rVV10 relaxed it, with its middle held. A reconstruction may have been missed.", "The remaining notes are on the crystal's structure and ground state.", "Without a U, the gap in r²SCAN+rVV10 of a compound with moments on an open d shell can be several times too narrow.", "With spin–orbit coupling a gap in r²SCAN+rVV10 is usually too narrow, so it needn't be nearer the real one than the gap without.", "r²SCAN+rVV10 can choose the wrong magnetic order, or give one to a crystal that really has none."], "caution": "Some of these results are doubtful; see the notes after them.", "structure": {"cell": {"a": 9.968, "c": 6.315}, "sites": [["Mg", "8g", 0.0946, 0.3089, 0.4828], ["Mn", "2a", 0, 0, 0], ["Te", "8g", 0.0989, 0.7985, 0.7536], ["Se", "2c", 0, 0.5, 0.25]], "relaxed_in": "r²SCAN+rVV10", "starting_structure": "a calculated one, made by putting other elements into a structure from the Materials Project or the Crystallography Open Database and relaxing it with the learned potential PET-OMat", "slab": {"atoms": 60, "thickness_A": 21.1, "surface_cell": {"a": 6.31, "b": 14.1, "gamma": 90.0}}}, "values": {"mean_surface_energy_J_per_m2": 0.67, "ionisation_energy_eV": [5.98, 6.17], "electron_affinity_eV": [3.35, 3.54], "ionisation_energy_hse06_eV": [6.31, 6.5], "electron_affinity_hse06_eV": [3.11, 3.3], "filled_surface_states_above_valence_top_eV": 0.53, "empty_surface_states_below_conduction_bottom_eV": 0.23, "mean_tensile_surface_stress_averaged_over_directions_N_per_m": 0.6, "outer_atoms_move_out_from_slab_middle_A": [{"Te": -0.23}, {"Te": -0.06}], "moment_within_spheres_of_topmost_atoms_μB": [{"Mn": 4.37}, {"Mn": 4.38}], "their_moment_within_spheres_in_the_crystal_μB": [{"Mn": 4.4}, {"Mn": 4.4}]}, "ground_state": {"method": "r²SCAN+rVV10", "program": "dft", "energy_above_hull_meV_per_atom": 21, "magnetic_order": "antiferromagnetic"}, "notes_on_the_results": {"notes": ["Relaxing forms new Mn–Se bonds of 2.57 Å.", "It moves Mn atoms by up to 3.0 Å, so the values are of a face that has rearranged, and may no longer end as it was cut.", "The values leave out spin–orbit coupling, which takes the crystal's gap from 2.63 to 2.44 eV, and can move both band edges.", "Another cut of this face gives 0.64 J/m², as the mean of its two sides.", "Another cut of this face gives 0.74 J/m².", "The remaining notes are on the crystal's structure and ground state.", "The ground state's band edges weren't searched for again with spin–orbit coupling, so its gap with that may be too wide."]}, "run_times": {"this_property": ["The learned potential PET-OMat, first guess at the structure, which DFT may not use (20 atoms): 7 s on 4 vCPUs (AMD EPYC).", "The learned potential PET-OMat, screening and relaxations of candidate slabs, 6 runs: from 11 s (at most 96 atoms) to 4.2 min (at most 96 atoms, 11 faces) on 16 vCPUs, summing to 13 min.", "r²SCAN+rVV10 relaxation in a fixed cell, 9 runs (spin-polarised, cell with vacuum): from 96 s (40 atoms, 6 k-points, 5 steps) to 9.1 min (120 atoms, 4 k-points, 5 steps) on 16 vCPUs (AMD EPYC), summing to 32 min.", "r²SCAN+rVV10 relaxation in a fixed cell (160 atoms, 2 k-points, spin-polarised, cell with vacuum, 4 steps): 3.6 min on 32 vCPUs (Intel Xeon).", "r²SCAN+rVV10 single point, 32 runs (spin-polarised): from 17 s (20 atoms, 32 k-points) to 12 min (60 atoms, 30 k-points, cell with vacuum) on 16 vCPUs (AMD EPYC), summing to 1.7 h.", "r²SCAN+rVV10 single point (120 atoms, 20 k-points, spin-polarised, cell with vacuum): 27 min on 32 vCPUs (Intel Xeon).", "r²SCAN+rVV10 single point with band energies, 4 runs (spin-polarised, cell with vacuum): from 4.3 min (60 atoms, 8 k-points, bands at 17 k-points) to 15 min (120 atoms, 4 k-points, bands at 14 k-points) on 16 vCPUs, summing to 37 min.", "r²SCAN+rVV10 single point with band energies (20 atoms, 16 k-points, bands at 1 k-point, spin-polarised): 31 s on 4 vCPUs (AMD EPYC).", "r²SCAN+rVV10 single point with band energies (160 atoms, 4 k-points, bands at 10 k-points, spin-polarised, cell with vacuum): 15 min on 32 vCPUs (Intel Xeon).", "HSE06 single point with band energies (20 atoms, 16 k-points, bands at 1 k-point, spin-polarised): 68 s on 32 vCPUs (AMD EPYC).", "HSE06 single point, 5 runs (spin-polarised, cell with vacuum): from 1.9 min (40 atoms, 2 k-points) to 7.8 min (40 atoms, 6 k-points) on 16 vCPUs (AMD EPYC), summing to 25 min.", "Together these used 80 vCPU-hours.", "These runs were for 7 cuts of its faces together."]}}